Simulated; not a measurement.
{"material": "amorphous La₀.₆Si₀.₄O₁.₄₆N₀.₁₆ on 4H-SiC", "family": "amorphous insulators on GaN and silicon carbide", "design": {"channel": "4H-SiC", "host": "La", "guest": "Si", "share": 0.4, "nitrogen": 0.1}, "what": "one periodic stack of amorphous La₀.₆Si₀.₄O₁.₄₆N₀.₁₆ and 4H-SiC(0001), with two interfaces", "formula": "La21C120H24N7O61Si134", "method": "Quenched from the melt with the learned potential PET-MAD, and partly relaxed in r²SCAN with the channel's inner planes held. The barriers use this stack's line-up, HSE06 edges for the channel, and dielectric-dependent PBE0 edges for the vibrating glass. The channel is two mirrored halves, whose backs are capped with hydrogen and face each other across a gap.", "check_against_measurements": {"summary": "Barriers for holes were compared with 18 photoemission values from three groups, mostly of simple oxides on GaN. A change of insulator within one group's values was 0.63 eV off, against 1.03 eV for predicting no change, but among the metal oxides alone it was hardly better than predicting no change. Barriers for electrons failed the same check (1.6 eV off, no better than no change), and oxynitrides, the interface's own dipole and the other properties are unchecked.", "properties": {"barrier for holes": {"bar": "missed, with an error in a change of 0.63 eV, where 0.5 was allowed and predicting no change gives 1.03", "least_change_taken_as_resolved": "0.65 eV"}}, "failed": {"barrier for electrons": "an error in a change of 1.63 eV, against a bar of 0.50 and 1.60 for predicting no change"}}, "known_limit": "Against 12 measured cases on GaN and SiC, ten of this method's conduction edges were within about 0.8 eV, as often high as low. MgO's was about 3 eV too low, and that of an oxide of Al and Ti 1.5 eV too high. So a change in the barrier for electrons between insulators was no better than predicting none.", "caveats": ["By our own rule, a cell is partly crystallised if its cations' strongest Bragg peak is over half a perfect crystal's. Glassy ones have 0.15 to 0.4 of it, and some lie between.", "The hybrid's gaps of these glasses can miss those of real films by about 2 eV either way. Silica's is 9.9 eV against a measured 8.9 (Afanas'ev and Stesmans, 2000), and MgO's barriers on GaN are 2.3 eV for holes and 0.1 for electrons, against a measured 1.2 and 2.8 (Supardan and colleagues, 2019)."], "quench_ps": 13.8, "partly_crystallised": false, "strongest_bragg_peak_of_the_cations": 0.26, "barriers_ev": {"electrons": 1.79, "holes": 0.43}, "r2scan_gap_at_one_k_point_ev": 2.395, "largest_force_left_ev_angstrom": 0.483, "structure_from_learned_potential": {"lattice_angstrom": [[9.228, 5.328, 0.0], [-9.228, 5.328, 0.0], [0.0, 0.0, 45.876]], "sites_fractional": [["Si", 0.0027, 0.5045, 0.5961], ["Si", 0.1707, 0.8396, 0.5995], ["Si", 0.9998, 0.9982, 0.597], ["Si", 0.1721, 0.3354, 0.5916], ["Si", 0.3353, 0.6691, 0.6001], ["Si", 0.3458, 0.1719, 0.5979], ["Si", 0.508, 0.5035, 0.5959], ["Si", 0.6698, 0.8354, 0.5982], ["Si", 0.5033, 0.9991, 0.5991], ["Si", 0.6729, 0.3351, 0.5955], ["Si", 0.8372, 0.6678, 0.5953], ["Si", 0.8365, 0.1626, 0.5981], ["C", 0.1703, 0.6703, 0.585], ["C", 0.338, 0.0034, 0.5845], ["C", 0.172, 0.1669, 0.5855], ["C", 0.3378, 0.503, 0.5843], ["C", 0.5008, 0.8318, 0.5846], ["C", 0.5058, 0.3361, 0.5828], ["C", 0.6704, 0.6695, 0.5833], ["C", 0.8366, 0.0009, 0.5827], ["C", 0.6715, 0.1664, 0.5846], ["C", 0.8372, 0.5013, 0.5817], ["C", 0.0036, 0.8356, 0.5836], ["C", 0.003, 0.3345, 0.585], ["Si", 0.1678, 0.6684, 0.5431], ["Si", 0.3343, 0.0004, 0.543], ["Si", 0.1675, 0.1662, 0.5422], ["Si", 0.3342, 0.5013, 0.542], ["Si", 0.4997, 0.8331, 0.5432], ["Si", 0.5011, 0.3335, 0.5419], ["Si", 0.6674, 0.6675, 0.5422], ["Si", 0.8329, 0.9995, 0.5422], ["Si", 0.6671, 0.1657, 0.5428], ["Si", 0.834, 0.5004, 0.5414], ["Si", 0.0005, 0.8337, 0.5424], ["Si", 0.9998, 0.3333, 0.542], ["C", 0.1667, 0.5, 0.5289], ["C", 0.3333, 0.8333, 0.5289], ["C", 0.1667, 1.0, 0.5289], ["C", 0.3333, 0.3333, 0.5289], ["C", 0.5, 0.6667, 0.5289], ["C", 0.5, 0.1667, 0.5289], ["C", 0.6667, 0.5, 0.5289], ["C", 0.8333, 0.8333, 0.5289], ["C", 0.6667, 1.0, 0.5289], ["C", 0.8333, 0.3333, 0.5289], ["C", 0.0, 0.6667, 0.5289], ["C", 0.0, 0.1667, 0.5289], ["Si", 0.1667, 0.5, 0.4876], ["Si", 0.3333, 0.8333, 0.4876], ["Si", 0.1667, 1.0, 0.4876], ["Si", 0.3333, 0.3333, 0.4876], ["Si", 0.5, 0.6667, 0.4876], ["Si", 0.5, 0.1667, 0.4876], ["Si", 0.6667, 0.5, 0.4876], ["Si", 0.8333, 0.8333, 0.4876], ["Si", 0.6667, 1.0, 0.4876], ["Si", 0.8333, 0.3333, 0.4876], ["Si", 0.0, 0.6667, 0.4876], ["Si", 0.0, 0.1667, 0.4876], ["C", 0.1667, 0.6667, 0.4738], ["C", 0.3333, 0.0, 0.4738], ["C", 0.1667, 0.1667, 0.4738], ["C", 0.3333, 0.5, 0.4738], ["C", 0.5, 0.8333, 0.4738], ["C", 0.5, 0.3333, 0.4738], ["C", 0.6667, 0.6667, 0.4738], ["C", 0.8333, 0.0, 0.4738], ["C", 0.6667, 0.1667, 0.4738], ["C", 0.8333, 0.5, 0.4738], ["C", 0.0, 0.8333, 0.4738], ["C", 0.0, 0.3333, 0.4738], ["Si", 0.1667, 0.6667, 0.4327], ["Si", 0.3333, 0.0, 0.4327], ["Si", 0.1667, 0.1667, 0.4327], ["Si", 0.3333, 0.5, 0.4327], ["Si", 0.5, 0.8333, 0.4327], ["Si", 0.5, 0.3333, 0.4327], ["Si", 0.6667, 0.6667, 0.4327], ["Si", 0.8333, 0.0, 0.4327], ["Si", 0.6667, 0.1667, 0.4327], ["Si", 0.8333, 0.5, 0.4327], ["Si", 0.0, 0.8333, 0.4327], ["Si", 0.0, 0.3333, 0.4327], ["C", 1.0, 0.5, 0.4191], ["C", 0.1667, 0.8333, 0.4191], ["C", 0.0, 0.0, 0.4191], ["C", 0.1667, 0.3333, 0.4191], ["C", 0.3333, 0.6667, 0.4191], ["C", 0.3333, 0.1667, 0.4191], ["C", 0.5, 0.5, 0.4191], ["C", 0.6667, 0.8333, 0.4191], ["C", 0.5, 1.0, 0.4191], ["C", 0.6667, 0.3333, 0.4191], ["C", 0.8333, 0.6667, 0.4191], ["C", 0.8333, 0.1667, 0.4191], ["Si", 1.0, 0.5, 0.3778], ["Si", 0.1667, 0.8333, 0.3778], ["Si", 0.0, 0.0, 0.3778], ["Si", 0.1667, 0.3333, 0.3778], ["Si", 0.3333, 0.6667, 0.3778], ["Si", 0.3333, 0.1667, 0.3778], ["Si", 0.5, 0.5, 0.3778], ["Si", 0.6667, 0.8333, 0.3778], ["Si", 0.5, 1.0, 0.3778], ["Si", 0.6667, 0.3333, 0.3778], ["Si", 0.8333, 0.6667, 0.3778], ["Si", 0.8333, 0.1667, 0.3778], ["C", 0.1667, 0.6667, 0.3641], ["C", 0.3333, 0.0, 0.3641], ["C", 0.1667, 0.1667, 0.3641], ["C", 0.3333, 0.5, 0.3641], ["C", 0.5, 0.8333, 0.3641], ["C", 0.5, 0.3333, 0.3641], ["C", 0.6667, 0.6667, 0.3641], ["C", 0.8333, 0.0, 0.3641], ["C", 0.6667, 0.1667, 0.3641], ["C", 0.8333, 0.5, 0.3641], ["C", 0.0, 0.8333, 0.3641], ["C", 0.0, 0.3333, 0.3641], ["H", 0.1667, 0.6667, 0.3407], ["H", 0.3333, 0.0, 0.3407], ["H", 0.1667, 0.1667, 0.3407], ["H", 0.3333, 0.5, 0.3407], ["H", 0.5, 0.8333, 0.3407], ["H", 0.5, 0.3333, 0.3407], ["H", 0.6667, 0.6667, 0.3407], ["H", 0.8333, 0.0, 0.3407], ["H", 0.6667, 0.1667, 0.3407], ["H", 0.8333, 0.5, 0.3407], ["H", 0.0, 0.8333, 0.3407], ["H", 0.0, 0.3333, 0.3407], ["Si", 0.0006, 0.503, 0.9987], ["Si", 0.1695, 0.8348, 0.0003], ["Si", 0.9985, 0.0019, 0.0008], ["Si", 0.1637, 0.3324, 0.0007], ["Si", 0.3323, 0.6679, 0.0016], ["Si", 0.3291, 0.1675, 0.0025], ["Si", 0.5011, 0.5051, 0.9991], ["Si", 0.6672, 0.8351, 0.0006], ["Si", 0.501, 0.0014, 0.0008], ["Si", 0.6644, 0.3348, 0.9975], ["Si", 0.83, 0.6692, 0.0014], ["Si", 0.8318, 0.1673, 0.998], ["C", 0.1657, 0.6678, 0.0142], ["C", 0.334, 0.0019, 0.014], ["C", 0.1634, 0.1672, 0.0153], ["C", 0.3314, 0.5, 0.013], ["C", 0.5005, 0.8347, 0.0141], ["C", 0.4989, 0.3353, 0.0128], ["C", 0.6653, 0.6689, 0.015], ["C", 0.8327, 0.0016, 0.0134], ["C", 0.6661, 0.1692, 0.0125], ["C", 0.8319, 0.501, 0.0124], ["C", 0.0016, 0.8351, 0.0127], ["C", 0.9984, 0.3349, 0.0127], ["Si", 0.166, 0.6665, 0.0552], ["Si", 0.3337, 0.0002, 0.0553], ["Si", 0.1658, 0.1669, 0.0558], ["Si", 0.333, 0.4998, 0.0549], ["Si", 0.5004, 0.8337, 0.0553], ["Si", 0.5005, 0.3341, 0.0546], ["Si", 0.6662, 0.6669, 0.0555], ["Si", 0.8332, 0.0005, 0.0548], ["Si", 0.6667, 0.1674, 0.0544], ["Si", 0.8328, 0.4996, 0.0544], ["Si", 0.0004, 0.8336, 0.0549], ["Si", 0.9995, 0.3335, 0.0544], ["C", 0.1667, 0.5, 0.0685], ["C", 0.3333, 0.8333, 0.0685], ["C", 0.1667, 1.0, 0.0685], ["C", 0.3333, 0.3333, 0.0685], ["C", 0.5, 0.6667, 0.0685], ["C", 0.5, 0.1667, 0.0685], ["C", 0.6667, 0.5, 0.0685], ["C", 0.8333, 0.8333, 0.0685], ["C", 0.6667, 1.0, 0.0685], ["C", 0.8333, 0.3333, 0.0685], ["C", 0.0, 0.6667, 0.0685], ["C", 0.0, 0.1667, 0.0685], ["Si", 0.1667, 0.5, 0.1098], ["Si", 0.3333, 0.8333, 0.1098], ["Si", 0.1667, 1.0, 0.1098], ["Si", 0.3333, 0.3333, 0.1098], ["Si", 0.5, 0.6667, 0.1098], ["Si", 0.5, 0.1667, 0.1098], ["Si", 0.6667, 0.5, 0.1098], ["Si", 0.8333, 0.8333, 0.1098], ["Si", 0.6667, 1.0, 0.1098], ["Si", 0.8333, 0.3333, 0.1098], ["Si", 0.0, 0.6667, 0.1098], ["Si", 0.0, 0.1667, 0.1098], ["C", 0.1667, 0.6667, 0.1235], ["C", 0.3333, 0.0, 0.1235], ["C", 0.1667, 0.1667, 0.1235], ["C", 0.3333, 0.5, 0.1235], ["C", 0.5, 0.8333, 0.1235], ["C", 0.5, 0.3333, 0.1235], ["C", 0.6667, 0.6667, 0.1235], ["C", 0.8333, 0.0, 0.1235], ["C", 0.6667, 0.1667, 0.1235], ["C", 0.8333, 0.5, 0.1235], ["C", 0.0, 0.8333, 0.1235], ["C", 0.0, 0.3333, 0.1235], ["Si", 0.1667, 0.6667, 0.1647], ["Si", 0.3333, 0.0, 0.1647], ["Si", 0.1667, 0.1667, 0.1647], ["Si", 0.3333, 0.5, 0.1647], ["Si", 0.5, 0.8333, 0.1647], ["Si", 0.5, 0.3333, 0.1647], ["Si", 0.6667, 0.6667, 0.1647], ["Si", 0.8333, 0.0, 0.1647], ["Si", 0.6667, 0.1667, 0.1647], ["Si", 0.8333, 0.5, 0.1647], ["Si", 0.0, 0.8333, 0.1647], ["Si", 0.0, 0.3333, 0.1647], ["C", 1.0, 0.5, 0.1783], ["C", 0.1667, 0.8333, 0.1783], ["C", 0.0, 0.0, 0.1783], ["C", 0.1667, 0.3333, 0.1783], ["C", 0.3333, 0.6667, 0.1783], ["C", 0.3333, 0.1667, 0.1783], ["C", 0.5, 0.5, 0.1783], ["C", 0.6667, 0.8333, 0.1783], ["C", 0.5, 1.0, 0.1783], ["C", 0.6667, 0.3333, 0.1783], ["C", 0.8333, 0.6667, 0.1783], ["C", 0.8333, 0.1667, 0.1783], ["Si", 1.0, 0.5, 0.2195], ["Si", 0.1667, 0.8333, 0.2195], ["Si", 0.0, 0.0, 0.2195], ["Si", 0.1667, 0.3333, 0.2195], ["Si", 0.3333, 0.6667, 0.2195], ["Si", 0.3333, 0.1667, 0.2195], ["Si", 0.5, 0.5, 0.2195], ["Si", 0.6667, 0.8333, 0.2195], ["Si", 0.5, 1.0, 0.2195], ["Si", 0.6667, 0.3333, 0.2195], ["Si", 0.8333, 0.6667, 0.2195], ["Si", 0.8333, 0.1667, 0.2195], ["C", 0.1667, 0.6667, 0.2333], ["C", 0.3333, 0.0, 0.2333], ["C", 0.1667, 0.1667, 0.2333], ["C", 0.3333, 0.5, 0.2333], ["C", 0.5, 0.8333, 0.2333], ["C", 0.5, 0.3333, 0.2333], ["C", 0.6667, 0.6667, 0.2333], ["C", 0.8333, 0.0, 0.2333], ["C", 0.6667, 0.1667, 0.2333], ["C", 0.8333, 0.5, 0.2333], ["C", 0.0, 0.8333, 0.2333], ["C", 0.0, 0.3333, 0.2333], ["H", 0.1667, 0.6667, 0.2566], ["H", 0.3333, 0.0, 0.2566], ["H", 0.1667, 0.1667, 0.2566], ["H", 0.3333, 0.5, 0.2566], ["H", 0.5, 0.8333, 0.2566], ["H", 0.5, 0.3333, 0.2566], ["H", 0.6667, 0.6667, 0.2566], ["H", 0.8333, 0.0, 0.2566], ["H", 0.6667, 0.1667, 0.2566], ["H", 0.8333, 0.5, 0.2566], ["H", 0.0, 0.8333, 0.2566], ["H", 0.0, 0.3333, 0.2566], ["La", 0.2626, 0.3501, 0.8457], ["O", 0.8426, 0.6482, 0.6309], ["O", 0.4164, 0.9334, 0.8526], ["Si", 0.0703, 0.438, 0.7975], ["O", 0.6071, 0.0194, 0.8136], ["La", 0.4068, 0.0292, 0.6755], ["O", 0.6505, 0.4216, 0.8905], ["O", 0.1966, 0.8391, 0.9642], ["O", 0.8436, 0.589, 0.8421], ["O", 0.2641, 0.3485, 0.6566], ["O", 0.6591, 0.3356, 0.9617], ["O", 0.1146, 0.8879, 0.8379], ["Si", 0.5939, 0.0425, 0.8487], ["O", 0.1977, 0.1814, 0.9179], ["La", 0.781, 0.8526, 0.7359], ["O", 0.4622, 0.6849, 0.7872], ["O", 0.9915, 0.873, 0.7262], ["O", 0.7436, 0.0585, 0.753], ["O", 0.3191, 0.5422, 0.7044], ["O", 0.1659, 0.8218, 0.7763], ["O", 0.2169, 0.7964, 0.6903], ["La", 0.5139, 0.712, 0.6742], ["O", 0.6915, 0.3561, 0.6312], ["O", 0.3308, 0.685, 0.9656], ["O", 0.6863, 0.4531, 0.7268], ["O", 0.825, 0.1588, 0.9632], ["La", 0.5262, 0.2827, 0.8121], ["Si", 0.6404, 0.4723, 0.7599], ["La", 0.353, 0.8243, 0.8003], ["N", 0.8384, 0.5205, 0.6805], ["La", 0.1457, 0.5653, 0.6782], ["O", 0.5122, 0.4999, 0.6316], ["Si", 0.3392, 0.8328, 0.9516], ["O", 0.8523, 0.1465, 0.6338], ["O", 0.1631, 0.3114, 0.9642], ["La", 0.8345, 0.3216, 0.734], ["N", 0.5213, 0.5081, 0.8249], ["La", 0.1035, 0.2076, 0.6938], ["O", 0.2248, 0.0673, 0.6913], ["La", 0.698, 0.6523, 0.8621], ["O", 0.3347, 0.8059, 0.9177], ["O", 0.5039, 0.0004, 0.6339], ["La", 0.9465, 0.6915, 0.7972], ["O", 0.0518, 0.6473, 0.8979], ["La", 0.703, 0.1129, 0.9202], ["N", 0.4936, 0.1343, 0.9061], ["La", 0.4645, 0.3239, 0.9298], ["Si", 0.1545, 0.1606, 0.9512], ["O", 0.3002, 0.1615, 0.9666], ["N", 0.6767, 0.6403, 0.7691], ["O", 0.4108, 0.2453, 0.862], ["O", 0.4847, 0.9773, 0.9643], ["La", 0.252, 0.9225, 0.8848], ["La", 0.2168, 0.0254, 0.7496], ["O", 0.9921, 0.3472, 0.7004], ["Si", 0.6836, 0.5072, 0.6938], ["O", 0.7416, 0.4263, 0.7789], ["O", 0.0098, 0.5147, 0.9633], ["La", 0.8397, 0.0492, 0.8115], ["Si", 0.1193, 0.0173, 0.8184], ["O", 0.0146, 0.0193, 0.9646], ["O", 0.606, 0.1272, 0.7132], ["O", 0.8148, 0.6821, 0.9656], ["O", 0.2777, 0.121, 0.8037], ["O", 0.9872, 0.9984, 0.6331], ["O", 0.5661, 0.8603, 0.7166], ["O", 0.6962, 0.6746, 0.9166], ["Si", 0.6653, 0.6792, 0.9506], ["O", 0.3768, 0.2026, 0.6337], ["N", 0.6874, 0.8465, 0.6348], ["O", 0.8845, 0.3462, 0.9081], ["N", 0.5166, 0.527, 0.9624], ["O", 0.1655, 0.4486, 0.8752], ["O", 0.9329, 0.3048, 0.8143], ["Si", 0.5851, 0.6505, 0.8005], ["O", 0.9782, 0.4975, 0.6322], ["Si", 0.8362, 0.9925, 0.6472], ["O", 0.4493, 0.968, 0.7569], ["La", 0.0248, 0.8365, 0.6769], ["O", 0.7135, 0.7906, 0.8189], ["O", 0.2073, 0.4115, 0.801], ["Si", 0.4142, 0.354, 0.6516], ["O", 0.1691, 0.8532, 0.6342], ["O", 0.6867, 0.6609, 0.6956], ["O", 0.0662, 0.1122, 0.8374], ["La", 0.9275, 0.4375, 0.8585], ["La", 0.157, 0.5115, 0.9204], ["O", 0.1684, 0.2206, 0.7404], ["Si", 0.5544, 0.2515, 0.8777], ["O", 0.9994, 0.9522, 0.7912], ["La", 0.3112, 0.4585, 0.7529], ["O", 0.098, 0.5841, 0.8148], ["O", 0.3288, 0.6543, 0.6353], ["O", 0.6701, 0.8251, 0.9643], ["N", 0.6525, 0.2253, 0.8521], ["O", 0.8664, 0.9913, 0.6816], ["La", 0.8558, 0.5385, 0.9281], ["O", 0.4708, 0.3511, 0.7636], ["Si", 0.5835, 0.9988, 0.7359], ["Si", 0.8318, 0.4991, 0.6449], ["O", 0.0533, 0.4489, 0.7626], ["O", 0.7011, 0.0072, 0.8675], ["O", 0.5247, 0.3814, 0.679]]}, "structure_after_r2scan": {"lattice_angstrom": [[9.228, 5.328, 0.0], [-9.228, 5.328, 0.0], [0.0, 0.0, 45.876]], "sites_fractional": [["Si", 0.0003, 0.5005, 0.5971], ["Si", 0.1687, 0.8374, 0.5998], ["Si", 0.9994, 0.9979, 0.5971], ["Si", 0.1825, 0.3343, 0.6006], ["Si", 0.3323, 0.6652, 0.5995], ["Si", 0.3412, 0.1669, 0.5962], ["Si", 0.507, 0.5045, 0.5943], ["Si", 0.6685, 0.8336, 0.5978], ["Si", 0.5023, 0.9963, 0.5991], ["Si", 0.6692, 0.3321, 0.5948], ["Si", 0.8361, 0.6658, 0.5952], ["Si", 0.8373, 0.1635, 0.5985], ["C", 0.1672, 0.6678, 0.5852], ["C", 0.3371, 0.9999, 0.5842], ["C", 0.1707, 0.1654, 0.5852], ["C", 0.3364, 0.5007, 0.584], ["C", 0.4995, 0.8298, 0.5844], ["C", 0.5036, 0.3344, 0.5821], ["C", 0.6714, 0.669, 0.5828], ["C", 0.8358, 0.0004, 0.5828], ["C", 0.6706, 0.1648, 0.5844], ["C", 0.836, 0.4988, 0.5818], ["C", 0.0022, 0.8341, 0.5838], ["C", 0.0087, 0.3339, 0.5873], ["Si", 0.167, 0.6675, 0.5434], ["Si", 0.3338, 0.9995, 0.543], ["Si", 0.1671, 0.1667, 0.543], ["Si", 0.3328, 0.4999, 0.5427], ["Si", 0.4994, 0.8325, 0.5432], ["Si", 0.5005, 0.3331, 0.5416], ["Si", 0.6675, 0.6676, 0.542], ["Si", 0.833, 0.9997, 0.5424], ["Si", 0.6673, 0.1655, 0.5429], ["Si", 0.834, 0.5, 0.5416], ["Si", 0.0005, 0.8336, 0.5426], ["Si", 0.0024, 0.3333, 0.5436], ["C", 0.1667, 0.5, 0.5289], ["C", 0.3333, 0.8333, 0.5289], ["C", 0.1667, 1.0, 0.5289], ["C", 0.3333, 0.3333, 0.5289], ["C", 0.5, 0.6667, 0.5289], ["C", 0.5, 0.1667, 0.5289], ["C", 0.6667, 0.5, 0.5289], ["C", 0.8333, 0.8333, 0.5289], ["C", 0.6667, 1.0, 0.5289], ["C", 0.8333, 0.3333, 0.5289], ["C", 0.0, 0.6667, 0.5289], ["C", 0.0, 0.1667, 0.5289], ["Si", 0.1667, 0.5, 0.4876], ["Si", 0.3333, 0.8333, 0.4876], ["Si", 0.1667, 1.0, 0.4876], ["Si", 0.3333, 0.3333, 0.4876], ["Si", 0.5, 0.6667, 0.4876], ["Si", 0.5, 0.1667, 0.4876], ["Si", 0.6667, 0.5, 0.4876], ["Si", 0.8333, 0.8333, 0.4876], ["Si", 0.6667, 1.0, 0.4876], ["Si", 0.8333, 0.3333, 0.4876], ["Si", 0.0, 0.6667, 0.4876], ["Si", 0.0, 0.1667, 0.4876], ["C", 0.1667, 0.6667, 0.4738], ["C", 0.3333, 0.0, 0.4738], ["C", 0.1667, 0.1667, 0.4738], ["C", 0.3333, 0.5, 0.4738], ["C", 0.5, 0.8333, 0.4738], ["C", 0.5, 0.3333, 0.4738], ["C", 0.6667, 0.6667, 0.4738], ["C", 0.8333, 0.0, 0.4738], ["C", 0.6667, 0.1667, 0.4738], ["C", 0.8333, 0.5, 0.4738], ["C", 0.0, 0.8333, 0.4738], ["C", 0.0, 0.3333, 0.4738], ["Si", 0.1667, 0.6667, 0.4327], ["Si", 0.3333, 0.0, 0.4327], ["Si", 0.1667, 0.1667, 0.4327], ["Si", 0.3333, 0.5, 0.4327], ["Si", 0.5, 0.8333, 0.4327], ["Si", 0.5, 0.3333, 0.4327], ["Si", 0.6667, 0.6667, 0.4327], ["Si", 0.8333, 0.0, 0.4327], ["Si", 0.6667, 0.1667, 0.4327], ["Si", 0.8333, 0.5, 0.4327], ["Si", 0.0, 0.8333, 0.4327], ["Si", 0.0, 0.3333, 0.4327], ["C", 1.0, 0.5, 0.4191], ["C", 0.1667, 0.8333, 0.4191], ["C", 0.0, 0.0, 0.4191], ["C", 0.1667, 0.3333, 0.4191], ["C", 0.3333, 0.6667, 0.4191], ["C", 0.3333, 0.1667, 0.4191], ["C", 0.5, 0.5, 0.4191], ["C", 0.6667, 0.8333, 0.4191], ["C", 0.5, 1.0, 0.4191], ["C", 0.6667, 0.3333, 0.4191], ["C", 0.8333, 0.6667, 0.4191], ["C", 0.8333, 0.1667, 0.4191], ["Si", 1.0, 0.5, 0.3778], ["Si", 0.1667, 0.8333, 0.3778], ["Si", 0.0, 0.0, 0.3778], ["Si", 0.1667, 0.3333, 0.3778], ["Si", 0.3333, 0.6667, 0.3778], ["Si", 0.3333, 0.1667, 0.3778], ["Si", 0.5, 0.5, 0.3778], ["Si", 0.6667, 0.8333, 0.3778], ["Si", 0.5, 1.0, 0.3778], ["Si", 0.6667, 0.3333, 0.3778], ["Si", 0.8333, 0.6667, 0.3778], ["Si", 0.8333, 0.1667, 0.3778], ["C", 0.1667, 0.6667, 0.3641], ["C", 0.3333, 0.0, 0.3641], ["C", 0.1667, 0.1667, 0.3641], ["C", 0.3333, 0.5, 0.3641], ["C", 0.5, 0.8333, 0.3641], ["C", 0.5, 0.3333, 0.3641], ["C", 0.6667, 0.6667, 0.3641], ["C", 0.8333, 0.0, 0.3641], ["C", 0.6667, 0.1667, 0.3641], ["C", 0.8333, 0.5, 0.3641], ["C", 0.0, 0.8333, 0.3641], ["C", 0.0, 0.3333, 0.3641], ["H", 0.1667, 0.6667, 0.3407], ["H", 0.3333, 0.0, 0.3407], ["H", 0.1667, 0.1667, 0.3407], ["H", 0.3333, 0.5, 0.3407], ["H", 0.5, 0.8333, 0.3407], ["H", 0.5, 0.3333, 0.3407], ["H", 0.6667, 0.6667, 0.3407], ["H", 0.8333, 0.0, 0.3407], ["H", 0.6667, 0.1667, 0.3407], ["H", 0.8333, 0.5, 0.3407], ["H", 0.0, 0.8333, 0.3407], ["H", 0.0, 0.3333, 0.3407], ["Si", 0.998, 0.5013, 0.9985], ["Si", 0.1677, 0.8329, 0.0003], ["Si", 0.9969, 0.0005, 0.0006], ["Si", 0.1616, 0.3316, 0.0012], ["Si", 0.3301, 0.6658, 0.0016], ["Si", 0.3269, 0.1657, 0.0025], ["Si", 0.4986, 0.5028, 0.9992], ["Si", 0.6652, 0.833, 0.0004], ["Si", 0.4985, 0.9989, 0.0006], ["Si", 0.6622, 0.3321, 0.9975], ["Si", 0.8281, 0.6674, 0.0012], ["Si", 0.829, 0.165, 0.9978], ["C", 0.1637, 0.6659, 0.0143], ["C", 0.3323, 0.0006, 0.014], ["C", 0.1616, 0.1659, 0.0154], ["C", 0.3297, 0.4988, 0.0133], ["C", 0.499, 0.8329, 0.0141], ["C", 0.4969, 0.3333, 0.0129], ["C", 0.664, 0.6675, 0.0151], ["C", 0.8309, 0.9999, 0.0133], ["C", 0.6638, 0.1668, 0.0126], ["C", 0.8299, 0.4996, 0.0124], ["C", 0.9998, 0.8336, 0.0126], ["C", 0.9958, 0.3332, 0.0127], ["Si", 0.1656, 0.6661, 0.055], ["Si", 0.3335, 0.0001, 0.0551], ["Si", 0.1654, 0.1666, 0.0557], ["Si", 0.3327, 0.4997, 0.0548], ["Si", 0.5004, 0.8334, 0.0551], ["Si", 0.5001, 0.3336, 0.0544], ["Si", 0.666, 0.6666, 0.0553], ["Si", 0.8329, 0.0001, 0.0546], ["Si", 0.6662, 0.1668, 0.0542], ["Si", 0.8325, 0.4993, 0.0542], ["Si", 0.0002, 0.8333, 0.0547], ["Si", 0.9988, 0.3332, 0.0543], ["C", 0.1667, 0.5, 0.0685], ["C", 0.3333, 0.8333, 0.0685], ["C", 0.1667, 1.0, 0.0685], ["C", 0.3333, 0.3333, 0.0685], ["C", 0.5, 0.6667, 0.0685], ["C", 0.5, 0.1667, 0.0685], ["C", 0.6667, 0.5, 0.0685], ["C", 0.8333, 0.8333, 0.0685], ["C", 0.6667, 1.0, 0.0685], ["C", 0.8333, 0.3333, 0.0685], ["C", 0.0, 0.6667, 0.0685], ["C", 0.0, 0.1667, 0.0685], ["Si", 0.1667, 0.5, 0.1098], ["Si", 0.3333, 0.8333, 0.1098], ["Si", 0.1667, 1.0, 0.1098], ["Si", 0.3333, 0.3333, 0.1098], ["Si", 0.5, 0.6667, 0.1098], ["Si", 0.5, 0.1667, 0.1098], ["Si", 0.6667, 0.5, 0.1098], ["Si", 0.8333, 0.8333, 0.1098], ["Si", 0.6667, 1.0, 0.1098], ["Si", 0.8333, 0.3333, 0.1098], ["Si", 0.0, 0.6667, 0.1098], ["Si", 0.0, 0.1667, 0.1098], ["C", 0.1667, 0.6667, 0.1235], ["C", 0.3333, 0.0, 0.1235], ["C", 0.1667, 0.1667, 0.1235], ["C", 0.3333, 0.5, 0.1235], ["C", 0.5, 0.8333, 0.1235], ["C", 0.5, 0.3333, 0.1235], ["C", 0.6667, 0.6667, 0.1235], ["C", 0.8333, 0.0, 0.1235], ["C", 0.6667, 0.1667, 0.1235], ["C", 0.8333, 0.5, 0.1235], ["C", 0.0, 0.8333, 0.1235], ["C", 0.0, 0.3333, 0.1235], ["Si", 0.1667, 0.6667, 0.1647], ["Si", 0.3333, 0.0, 0.1647], ["Si", 0.1667, 0.1667, 0.1647], ["Si", 0.3333, 0.5, 0.1647], ["Si", 0.5, 0.8333, 0.1647], ["Si", 0.5, 0.3333, 0.1647], ["Si", 0.6667, 0.6667, 0.1647], ["Si", 0.8333, 0.0, 0.1647], ["Si", 0.6667, 0.1667, 0.1647], ["Si", 0.8333, 0.5, 0.1647], ["Si", 0.0, 0.8333, 0.1647], ["Si", 0.0, 0.3333, 0.1647], ["C", 1.0, 0.5, 0.1783], ["C", 0.1667, 0.8333, 0.1783], ["C", 0.0, 0.0, 0.1783], ["C", 0.1667, 0.3333, 0.1783], ["C", 0.3333, 0.6667, 0.1783], ["C", 0.3333, 0.1667, 0.1783], ["C", 0.5, 0.5, 0.1783], ["C", 0.6667, 0.8333, 0.1783], ["C", 0.5, 1.0, 0.1783], ["C", 0.6667, 0.3333, 0.1783], ["C", 0.8333, 0.6667, 0.1783], ["C", 0.8333, 0.1667, 0.1783], ["Si", 1.0, 0.5, 0.2195], ["Si", 0.1667, 0.8333, 0.2195], ["Si", 0.0, 0.0, 0.2195], ["Si", 0.1667, 0.3333, 0.2195], ["Si", 0.3333, 0.6667, 0.2195], ["Si", 0.3333, 0.1667, 0.2195], ["Si", 0.5, 0.5, 0.2195], ["Si", 0.6667, 0.8333, 0.2195], ["Si", 0.5, 1.0, 0.2195], ["Si", 0.6667, 0.3333, 0.2195], ["Si", 0.8333, 0.6667, 0.2195], ["Si", 0.8333, 0.1667, 0.2195], ["C", 0.1667, 0.6667, 0.2333], ["C", 0.3333, 0.0, 0.2333], ["C", 0.1667, 0.1667, 0.2333], ["C", 0.3333, 0.5, 0.2333], ["C", 0.5, 0.8333, 0.2333], ["C", 0.5, 0.3333, 0.2333], ["C", 0.6667, 0.6667, 0.2333], ["C", 0.8333, 0.0, 0.2333], ["C", 0.6667, 0.1667, 0.2333], ["C", 0.8333, 0.5, 0.2333], ["C", 0.0, 0.8333, 0.2333], ["C", 0.0, 0.3333, 0.2333], ["H", 0.1667, 0.6667, 0.2566], ["H", 0.3333, 0.0, 0.2566], ["H", 0.1667, 0.1667, 0.2566], ["H", 0.3333, 0.5, 0.2566], ["H", 0.5, 0.8333, 0.2566], ["H", 0.5, 0.3333, 0.2566], ["H", 0.6667, 0.6667, 0.2566], ["H", 0.8333, 0.0, 0.2566], ["H", 0.6667, 0.1667, 0.2566], ["H", 0.8333, 0.5, 0.2566], ["H", 0.0, 0.8333, 0.2566], ["H", 0.0, 0.3333, 0.2566], ["La", 0.2485, 0.3355, 0.8445], ["O", 0.8342, 0.6437, 0.631], ["O", 0.4149, 0.9176, 0.8531], ["Si", 0.0445, 0.4115, 0.7964], ["O", 0.5959, 0.0148, 0.8117], ["La", 0.3769, 0.0158, 0.6724], ["O", 0.6302, 0.4087, 0.8892], ["O", 0.1948, 0.8362, 0.9643], ["O", 0.8282, 0.5741, 0.8402], ["O", 0.232, 0.3351, 0.6385], ["O", 0.6555, 0.3314, 0.9619], ["O", 0.115, 0.8647, 0.8358], ["Si", 0.5884, 0.0336, 0.847], ["O", 0.1949, 0.1915, 0.9182], ["La", 0.7541, 0.8417, 0.735], ["O", 0.4315, 0.6651, 0.7881], ["O", 0.96, 0.8492, 0.7262], ["O", 0.7153, 0.0474, 0.7481], ["O", 0.2892, 0.4989, 0.6978], ["O", 0.1401, 0.7938, 0.773], ["O", 0.1913, 0.7908, 0.6923], ["La", 0.5026, 0.7099, 0.6712], ["O", 0.6797, 0.3496, 0.6306], ["O", 0.3274, 0.6809, 0.9656], ["O", 0.6394, 0.4269, 0.7245], ["O", 0.8183, 0.1541, 0.9631], ["La", 0.5133, 0.2598, 0.8103], ["Si", 0.6079, 0.4536, 0.7582], ["La", 0.3304, 0.8155, 0.7994], ["N", 0.8058, 0.5033, 0.6803], ["La", 0.1299, 0.5651, 0.6783], ["O", 0.5078, 0.5007, 0.6304], ["Si", 0.3347, 0.8273, 0.9513], ["O", 0.8451, 0.1434, 0.6344], ["O", 0.1595, 0.3117, 0.9649], ["La", 0.8038, 0.3051, 0.7303], ["N", 0.5005, 0.4884, 0.8239], ["La", 0.097, 0.2155, 0.691], ["O", 0.1932, 0.0568, 0.6884], ["La", 0.6787, 0.6325, 0.8606], ["O", 0.3301, 0.7986, 0.9175], ["O", 0.4991, 0.9923, 0.634], ["La", 0.923, 0.667, 0.7937], ["O", 0.042, 0.639, 0.8983], ["La", 0.6942, 0.1089, 0.9199], ["N", 0.4817, 0.1265, 0.9066], ["La", 0.4611, 0.3204, 0.93], ["Si", 0.1523, 0.163, 0.9515], ["O", 0.2962, 0.1602, 0.9667], ["N", 0.6421, 0.6212, 0.7669], ["O", 0.3924, 0.22, 0.86], ["O", 0.4803, 0.9722, 0.9642], ["La", 0.244, 0.9097, 0.8832], ["La", 0.1929, 0.001, 0.7467], ["O", 0.972, 0.3422, 0.698], ["Si", 0.6503, 0.4927, 0.6923], ["O", 0.7157, 0.4102, 0.7758], ["O", 0.0029, 0.5114, 0.9631], ["La", 0.8294, 0.0281, 0.814], ["Si", 0.1128, 0.9929, 0.8169], ["O", 0.0138, 0.0193, 0.9645], ["O", 0.5678, 0.1088, 0.7099], ["O", 0.8112, 0.6786, 0.9653], ["O", 0.2691, 0.087, 0.8006], ["O", 0.9808, 0.9963, 0.6333], ["O", 0.5294, 0.8411, 0.7144], ["O", 0.6878, 0.6662, 0.9163], ["Si", 0.6602, 0.6734, 0.9505], ["O", 0.3695, 0.1968, 0.6324], ["N", 0.6829, 0.8414, 0.6346], ["O", 0.876, 0.3391, 0.9083], ["N", 0.5127, 0.5224, 0.9625], ["O", 0.1573, 0.4411, 0.8748], ["O", 0.9166, 0.2822, 0.8161], ["Si", 0.5578, 0.6308, 0.7995], ["O", 0.9676, 0.4948, 0.6333], ["Si", 0.8286, 0.9895, 0.6471], ["O", 0.4244, 0.9565, 0.7557], ["La", 0.9953, 0.8266, 0.6765], ["O", 0.69, 0.77, 0.8175], ["O", 0.1816, 0.3834, 0.7987], ["Si", 0.396, 0.3497, 0.6465], ["O", 0.1652, 0.851, 0.6347], ["O", 0.6637, 0.6508, 0.6945], ["O", 0.0671, 0.0905, 0.8372], ["La", 0.9156, 0.4269, 0.8574], ["La", 0.1462, 0.5012, 0.9201], ["O", 0.1484, 0.2071, 0.7374], ["Si", 0.5372, 0.2362, 0.8769], ["O", 0.9846, 0.93, 0.7915], ["La", 0.2889, 0.4393, 0.7517], ["O", 0.0765, 0.5612, 0.8129], ["O", 0.3186, 0.6489, 0.6349], ["O", 0.6669, 0.8201, 0.9641], ["N", 0.642, 0.2134, 0.8526], ["O", 0.8564, 0.9876, 0.6817], ["La", 0.8461, 0.5316, 0.9274], ["O", 0.4405, 0.3316, 0.7642], ["Si", 0.5516, 0.9841, 0.733], ["Si", 0.8165, 0.4911, 0.6449], ["O", 0.0133, 0.4154, 0.7621], ["O", 0.7049, 0.0018, 0.8637], ["O", 0.4818, 0.3741, 0.6774]]}, "definitions": "The barrier for holes is the channel's valence edge less the insulator's, and that for electrons is the insulator's conduction edge less the channel's. By our own rule, the glass's valence edge passes over one filled level for every 20 anions, which in oxides usually puts it 0.2 to 0.7 eV under the highest, and with nitrogen can put it further. Its conduction edge passes over up to as many empty levels that are spread over fewer than ten atoms.", "run_times": ["r²SCAN and HSE06 on the channel's crystal (8 atoms): 8 s on 16 vCPUs (Intel Xeon).", "melt, quench and vibrations of the glass with PET-MAD, 6 runs (105 atoms): 1,453 to 2,570 s each on 4 vCPUs (AMD EPYC, Intel Xeon).", "r²SCAN relaxation of the glass in the DFT code, 6 runs (105 atoms): 165 to 677 s each on 16 vCPUs (AMD EPYC).", "levels of the glass in the DFT code, once with HSE06 and twice with dielectric-dependent PBE0, 6 runs (105 atoms): 251 to 598 s each on 16 vCPUs (AMD EPYC, Intel Xeon).", "melt and quench of the insulator on the channel with PET-MAD, 10 runs (271 atoms): 1,059 to 2,061 s each on 16 vCPUs (AMD EPYC).", "r²SCAN relaxation of the stack in the DFT code, 10 runs (367 atoms): 208 to 428 s each on 16 vCPUs (AMD EPYC, Intel Xeon)."]}